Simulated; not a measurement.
{"formula": "Ti2Ni9Ga", "space_group": "P4/mmm", "property": "optical response and colour of a metal", "method": {"name": "r²SCAN", "program": "dft", "known_error": "In our tests on 21 metals, its reflectance near 633 nm missed the measured one by 4 percentage points in the median, but by 19 to 28 in copper, TiN and AuAl₂, and in an earlier test by 38 in VN."}, "notes": ["The spectrum is that of independent particles, without local fields or spin–orbit coupling. The free electrons' damping isn't calculated, but taken as 0.1 eV. The transitions between bands are smeared by 0.1 eV, and their lifetimes, which would smooth peaks and dips, are left out.", "A reflectance is a flat surface's at normal incidence, and the colour is that of its mirror reflection in daylight. They and ε are means over polarisations. The film is free-standing and has that mean ε, and the sunlight is AM1.5G. The sphere is far smaller than the wavelength, and a value for a range is a mean over photon energy.", "These are the figures of the magnetic order that is given, and can change much with that order. The plasma energy and colour can be far off if the moments are false.", "The lowest plasmon is taken as the first energy at which ε₁ rises through zero with an ε₂ under 2, or under 5 if that zero is sharp. The strongest peak of energy loss can lie far higher. Over 8 eV ε₁ often grazes zero, so the plasmon can be many eV wide, and another zero could have counted. Its energy hasn't been tested against measurement."], "caution": "The crystal's structure or ground state is in some doubt; see the notes after the results.", "structure": {"cell": {"a": 3.565, "c": 10.634}, "sites": [["Ti", "2g", 0, 0, 0.33], ["Ni", "1c", 0.5, 0.5, 0], ["Ni", "2e", 0, 0.5, 0.5], ["Ni", "2h", 0.5, 0.5, 0.332], ["Ni", "4i", 0, 0.5, 0.1649], ["Ga", "1a", 0, 0, 0]], "relaxed_in": "r²SCAN", "starting_structure": "a calculated one from the Alexandria database"}, "values": {"unscreened_plasma_energy_of_free_electrons_eV": 2.36, "least_unscreened_plasma_energy_over_polarisations_eV": 2.16, "polarisation_of_plasmon_and_onset": "across c", "lowest_plasmon_eV": 13.34, "interband_onset_eV": null, "reflectance_percent": {"450 nm": 64, "550 nm": 65, "633 nm": 68, "650 nm": 68}, "permittivity_at_633_nm": {"ε1": -8.7, "ε2": 38}, "interband_ε2": {"0.5 eV": 32, "0.75 eV": 32, "1 eV": 43, "1.25 eV": 56, "1.5 eV": 62, "2 eV": 36, "3 eV": 18, "5 eV": 7.2}, "plasmonic_quality_−ε1/ε2_at_633_nm": 0.23, "colour_CIELAB": {"L*": 85, "a*": 1, "b*": 1, "C*": 2}, "sunlight_absorbed_by_an_opaque_piece_percent": 35, "daylight_through_a_10_nm_film_percent": 12, "width_of_hyperbolic_range_eV": 0.0, "absorption_of_a_small_sphere_in_water_um2_per_um3": {"400 to 700 nm": 9.7, "700 to 1350 nm": 2.0}, "mean_interband_ε2_from_800_to_2500_nm": 46}, "ground_state": {"method": "r²SCAN", "program": "dft", "energy_above_hull_meV_per_atom": 1, "magnetic_order": "ferromagnetic", "kind_of_order_is_decided_in_this_method": false}, "notes_on_the_results": {"notes": ["The free electrons' plasma energy is 2.36 eV (2.5 across c and 2.2 along c). The plasmon is given for light polarised across c, where the crystal conducts best. That polarisation's ε₁ first rises through zero at 0.31 eV, but with an ε₂ of 41 that is too damped to count as a plasmon. The lowest zero that is sharp, or has little loss, is the plasmon at 13.34 eV.", "Up to 8 eV, the mean ε₂ of the transitions between bands has a local peak of 64 at 1.4 eV. For light polarised across c, the ε₂ of the transitions between bands is already over 1 at 0.3 eV, the lowest energy that is looked at, so no onset is given. A clear window, in which it stays under 1 just above the plasmon, is looked for only where the plasmon lies under 5 eV.", "The absorption of a small sphere of it in water has no strong, clear peak between 0.5 and 5 eV, but rises to 73 μm² per μm³ by 5 eV. The sphere's plasmon needs ε₁ near −3.5 and a small ε₂.", "The remaining notes are on the crystal's structure and ground state.", "The magnetic order is undecided, since the lowest states are too close to rank with confidence. DFT often gives a metal weak moments that the real one lacks, so this one's may not be real."]}, "run_times": {"this_property": ["r²SCAN single point with independent-particle optics (12 atoms, 784 k-points, 196-point k-mesh for the optics, 202 bands, k·p interpolation between the k-points, spin-polarised): 81 s on 16 vCPUs (AMD EPYC)."]}}